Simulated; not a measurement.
{"formula": "Y2O2S", "space_group": "P-3m1", "property": "Bader charges", "method": {"name": "r²SCAN, with Bader's analysis of the density", "program": "our DFT code", "known_error": "In our tests on over 100 crystals, our DFT code's and VASP's mean charges of an element differed by 0.01 e in the median, and by about 0.3 e at most, in perchlorates, where our DFT code's match a calculation with all the electrons."}, "notes": ["A Bader charge is not an oxidation state: in a salt it's usually smaller, and in an alloy it also counts how the atoms share the space.", "Our own script averages the atoms' charges, and gives any maximum of the density on a bond between two like atoms of a non-metal or metalloid to those atoms.", "The remaining notes are on the crystal's structure and ground state.", "The gap in r²SCAN is typically 20 to 30% too narrow, by our tests."], "structure": {"cell": {"a": 3.792, "c": 6.6}, "sites": [["Y", "2d", "1/3", "2/3", 0.2831], ["O", "2d", "1/3", "2/3", 0.6292], ["S", "1a", 0, 0, 0]], "relaxed_in": "r²SCAN", "starting_structure": "a calculated one from the Materials Project"}, "values": {"mean_charges_e": {"Y": 2.16, "O": -1.44, "S": -1.44}, "mean_basin_volumes_Å3": {"Y": 13.0, "O": 14.5, "S": 27.1}}, "ground_state": {"method": "r²SCAN", "program": "our DFT code", "energy_above_hull_meV_per_atom": 0, "magnetic_order": "none"}, "run_times": {"this_property": ["Our DFT code, r²SCAN single point with Bader charges (5 atoms, 576 k-points): 5 s on 4 vCPUs (AMD EPYC)."]}}